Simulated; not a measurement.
{"film": "borosilicate glass with four B to 15 Si", "guest": "Be", "charge": "0", "method": "Plane-wave PAW DFT in our DFT code, at Γ, in fixed periodic cells with one added atom of the guest. Many starts were proposed by a learned potential, and r²SCAN found every structure here, with a cutoff of 330 eV, coarse grids and a held total spin. Energies are single points at those structures, with a free spin and the program's search for lower electronic states, in r²SCAN, r²SCAN+rVV10 and PBEsol at 570 eV, and in HSE06 and DD-PBE0 at 510 eV. (The cutoffs are smooth, and the program's warnings quote their upper ends, 10% higher.) Another method may prefer another site, spin or path than r²SCAN's. DD-PBE0 is PBE0 with 1/ε∞ of exact exchange, here 0.47. A full shell with a wide gap was tested for a magnetic state only in r²SCAN. There is no spin–orbit coupling, and no thermal or zero-point term. A cell's highest filled and lowest empty Kohn–Sham levels are given where they lie at the guest, shifted for its images, which can put them outside the gap.", "cells": "The film is modelled by 5 periodic cells, with no surface, which were chosen from 12 for a low energy and a wide gap. Each was built from chosen groups, with no dangling bond, by Wooten, Winer and Weaire's bond switching on our own rough springs, at a chosen 2.12 g/cm³, so its chemistry is assumed, and a deposited film has more defects. The learned potential PET-MAD-S 1.6 then relaxed each, with or without a brief anneal, and kept whichever of 40 or more local disturbances lowered it, and r²SCAN+rVV10 relaxed it to zero stress. This record uses 2 of them.", "check_against_measurements": "This film and charge haven't been checked. In the method's main check, which it missed, singly charged ions' barriers in SiO₂ and As₂Se₃ were about a quarter too low. Six looser comparisons were from 56% too low to 31% too high, and four disputed or doubtful measurements were missed by factors of 2 to 9.", "known_errors": "Cells' barriers scatter by a median 21% of their mean. A missed chain leaves a barrier too high, and a missed site too low. Searched twice as hard from another seed, 11 barriers under 2.8 eV moved by a mean of 7% (37% at worst). Higher ones are usually too high: 11 moved by a mean of 12% (39% at worst), mostly downwards. The RPA, at r²SCAN's structures, differed from 113 full shells' barriers by a mean of 4%, and VASP's r²SCAN from 14 barriers by 1%. In cells four times as large, 9 barriers at charge +1 moved by a mean of 1.4%, and 3 other saddles weren't found again. Real films have rarer and deeper traps, and other defects, than a few small cells do.", "film_alone": {"atoms_in_a_cell": {"Si": 30, "B": 8, "O": 72}, "density_g_per_cm3": 2.11, "r²SCAN_permittivity_at_Γ_as_a_median_of_three_cells": {"static": 3.62, "optical": 2.11}, "gap_at_Γ_eV": {"r²SCAN": 6.36, "r²SCAN+rVV10": 6.22, "PBEsol": 5.68, "HSE06": 7.48, "DD-PBE0": 10.54}}, "definitions": "A cell's barrier is the highest top on the lowest chain of hops found that takes the guest from its lowest site to a site at least 10 Å away, and counts from the lowest site. The search, in r²SCAN, pulled the guest from the low sites in many directions, ran elastic bands between some of them, converged the saddles that mattered, and relaxed to both sides of each. The other methods were run only at the first site and r²SCAN's one or two highest tops, so they can miss their own highest. It's that atom's own barrier, with no field and no other defect. The charge is the whole cell's, and the barrier has no correction for its images. The film's strain energy is that of its atoms as they stand, with the guest taken away, over the untouched film. Its lasting change compares the last site with the first, each emptied and relaxed. Two of the film's atoms count as bonded up to 0.33 Å over their covalent radii's sum, unless both are Si, Ge, B or P and they share two or more N, O or C neighbours. A bond is listed as broken or made only if their distance also changes by over 0.5 Å, and a metal's contacts with metals, Si or Ge aren't listed.", "this_charge's_mean_energy_over_the_stablest_at_mid-gap_eV": {"r²SCAN": 0.0, "HSE06": 0.0}, "mean_barrier_eV": {"r²SCAN": 3.72, "r²SCAN+rVV10": 3.68, "PBEsol": 3.42, "HSE06": 3.92, "DD-PBE0": 4.35}, "methods_spread_percent_of_r²SCAN's": 25, "methods_agree_on_the_cells'_order": false, "rates": {"about": "log₁₀ of the rate a second of such a move, from each method's mean barrier, with an assumed prefactor of 10¹³ a second, no field, and the film and the charge unchanged. An error of 0.2 eV is 1.5 powers of ten at 400 °C.", "100 °C": {"r²SCAN": -37.2, "r²SCAN+rVV10": -36.7, "PBEsol": -33.2, "HSE06": -39.9, "DD-PBE0": -45.8, "r²SCAN's_slowest_and_fastest_cells": [-38.2, -36.4]}, "400 °C": {"r²SCAN": -14.9, "r²SCAN+rVV10": -14.6, "PBEsol": -12.6, "HSE06": -16.3, "DD-PBE0": -19.6, "r²SCAN's_slowest_and_fastest_cells": [-15.4, -14.4]}}, "by_cell": {"cell 1": {"search": "8 paths that a learned potential proposed, 184 pulls (50 of them drawing together atoms of the film that had lost a bond) and 12 bands met 179 sites and 22 converged saddles, in 16,473 force calls, of which the last 7,830 gained little or nothing.", "barrier_eV": {"r²SCAN": 3.66, "r²SCAN+rVV10": 3.63, "PBEsol": 3.6, "HSE06": 3.86, "DD-PBE0": 3.96}, "r²SCAN": {"lowest_site": {"film's_bonds_changed": {"broken": {"Si–O": 1}}, "neighbours_Å": "O 1.45, O 1.56, O 1.57", "guest's_Bader_charge_e": 1.76, "cell's_moment_μB": 0, "highest_filled_level": {"over_the_film's_valence_edge_eV": 2.13, "share_on_the_guest": 0.01}, "film's_strain_energy_eV": 8.56, "atoms_within_3.6_Å_of_the_guest_xyz": "O -0.18 -1.43 0.10; O 0.77 1.11 0.79; O -0.82 1.01 -0.88; Si -0.15 2.52 0.01; B -1.26 0.83 -2.17; B 1.67 1.30 1.80; Si -0.59 -2.61 -0.87; O 1.63 0.50 -2.27; O -1.34 2.51 1.20; O -0.34 -2.18 -2.44; O 2.71 0.44 1.96; O -0.45 1.02 -3.25; O 3.49 -0.19 -0.52; O -2.55 0.52 -2.39; B 0.91 0.95 -3.34"}, "highest_top": {"distance_from_the_lowest_site_Å": 2.2, "film's_bonds_changed_since_then": {"made": {"Si–O": 1}}, "neighbours_Å": "O 1.58, O 1.62", "guest's_Bader_charge_e": 1.03, "cell's_moment_μB": 0.0, "guest's_Hirshfeld_moment_μB": 0.54, "film's_strain_energy_eV": 2.86, "atoms_within_3.6_Å_of_the_guest_xyz": "O 0.10 1.56 0.24; O -0.70 0.21 -1.45; Si -0.78 1.97 -1.27; B 1.26 2.39 0.34; Si -0.90 -1.05 -2.54; O 2.45 1.75 0.16; O 0.10 -2.24 -2.13; B 0.20 -2.05 2.39; O -2.22 2.42 -0.67; O 0.94 -1.10 3.04; O -1.17 -2.03 2.42"}, "hops": [{"top_eV": 3.66, "neighbours_at_the_top_Å": "O 1.58, O 1.62", "next_site_eV": 2.64, "neighbours_there_Å": "O 1.62, B 2.02", "guest_moves_Å": 2.8, "film's_largest_move_Å": 2.4, "lesser_sites_passed": 1}, {"top_eV": 3.24, "neighbours_at_the_top_Å": "none (the nearest is O at 2.41)", "next_site_eV": 2.79, "neighbours_there_Å": "none (the nearest is O at 3.58)", "guest_moves_Å": 10.9, "film's_largest_move_Å": 0.7, "lesser_sites_passed": 3}], "film's_bonds_changed_at_the_end": {"made": {"Si–O": 1}}, "lasting_change_in_the_film_eV": 0.0}}, "cell 2": {"search": "9 paths that a learned potential proposed, 363 pulls (129 of them drawing together atoms of the film that had lost a bond) and 20 bands met 282 sites and 39 converged saddles, in 32,096 force calls, of which the last 3,503 gained little or nothing.", "barrier_eV": {"r²SCAN": 3.79, "r²SCAN+rVV10": 3.73, "PBEsol": 3.24, "HSE06": 3.98, "DD-PBE0": 4.75}, "r²SCAN": {"lowest_site": {"film's_bonds_changed": {"broken": {"Si–O": 1, "B–O": 2}, "made": {"Si–B": 1, "B–O": 1}}, "neighbours_Å": "O 1.46, O 1.47, O 1.69", "guest's_Bader_charge_e": 1.76, "cell's_moment_μB": 0, "film's_strain_energy_eV": 9.87, "atoms_within_3.6_Å_of_the_guest_xyz": "O 0.01 0.57 -1.35; O -0.59 0.36 1.30; O 0.97 -1.37 0.14; B 1.75 -1.42 1.34; Si -1.79 0.17 2.31; Si -0.24 1.79 -2.31; Si 1.25 -2.45 -1.12; O -0.09 -2.59 -1.96; O 1.20 -2.13 2.31; O -2.58 -1.22 2.03"}, "highest_top": {"distance_from_the_lowest_site_Å": 1.3, "film's_bonds_changed_since_then": {"broken": {"B–O": 1}, "made": {"B–O": 1}}, "neighbours_Å": "O 1.44, O 1.58, O 1.71", "guest's_Bader_charge_e": 1.76, "cell's_moment_μB": 0, "film's_strain_energy_eV": 12.47, "atoms_within_3.6_Å_of_the_guest_xyz": "O -1.17 0.74 0.40; O 0.83 -1.18 0.66; O 0.59 0.29 -1.58; B 1.54 -0.87 -1.19; Si -2.20 0.25 1.51; O 1.08 -2.00 -1.75; Si 1.16 -2.35 1.78; Si 0.02 1.24 -2.94; O -2.75 -1.24 1.13; O -1.46 0.36 2.98; Si 3.43 -0.54 -0.47"}, "hops": [{"top_eV": 3.79, "neighbours_at_the_top_Å": "O 1.44, O 1.58, O 1.71", "next_site_eV": 1.96, "neighbours_there_Å": "O 1.48, O 1.48, O 1.68", "guest_moves_Å": 1.9, "film's_largest_move_Å": 2.0}, {"top_eV": 2.82, "neighbours_at_the_top_Å": "O 1.43, O 1.60, O 1.63, B 1.92", "next_site_eV": 0.69, "neighbours_there_Å": "O 1.44, O 1.67, Si 2.18", "guest_moves_Å": 1.4, "film's_largest_move_Å": 1.5}, {"top_eV": 3.6, "neighbours_at_the_top_Å": "O 1.43, O 1.76, O 1.90", "next_site_eV": 0.15, "neighbours_there_Å": "O 1.46, O 1.47, O 1.69", "guest_moves_Å": 2.8, "film's_largest_move_Å": 1.4, "lesser_sites_passed": 1}, {"top_eV": 2.67, "neighbours_at_the_top_Å": "O 1.48, O 1.58, O 1.62", "next_site_eV": 1.83, "neighbours_there_Å": "O 1.49, O 1.51, O 1.80", "guest_moves_Å": 4.4, "film's_largest_move_Å": 3.3, "lesser_sites_passed": 2}, {"top_eV": 3.7, "neighbours_at_the_top_Å": "O 1.41, O 1.60", "next_site_eV": 1.78, "neighbours_there_Å": "O 1.46, O 1.48, O 1.69", "guest_moves_Å": 2.7, "film's_largest_move_Å": 2.3, "lesser_sites_passed": 2}, {"top_eV": 3.34, "neighbours_at_the_top_Å": "O 1.38, O 1.56", "next_site_eV": 2.5, "neighbours_there_Å": "O 1.43, O 1.65, O 1.67", "guest_moves_Å": 5.4, "film's_largest_move_Å": 5.4, "lesser_sites_passed": 3}], "film's_bonds_changed_at_the_end": {"broken": {"Si–B": 1, "Si–O": 2, "B–O": 2}, "made": {"Si–Si": 1, "Si–O": 2, "B–O": 3}}, "lasting_change_in_the_film_eV": -0.43}}}, "doubts": ["Some of these results are doubtful; see the notes after them."], "notes_on_the_results": {"doubts": ["At the highest top in cell 1, in r²SCAN, r²SCAN+rVV10, PBEsol, HSE06 and DD-PBE0, an electron lies in the film, away from the guest.", "At the highest top in cell 1, the state in r²SCAN, r²SCAN+rVV10, PBEsol, HSE06 and DD-PBE0 has opposite spins on different atoms, but the structure was found without spin.", "In cell 1 the single points put the barrier far from the search's own, so an electronic state probably differs."]}, "run_times": ["further relaxations at one charge, in r²SCAN at the searches' cutoff, in our DFT code, 2 runs (111 atoms): 111 to 116 s each on one H100.", "a stretch of the search for hops, in r²SCAN at the searches' cutoff, in our DFT code, 6 runs (111 atoms): 454 to 1,065 s each on one H100.", "searches for saddles and their ends with a learned potential, and not DFT, 4 runs (111 atoms): 547 to 660 s each on one shared H100.", "saddles from proposed paths, in r²SCAN at the searches' cutoff, in our DFT code, 2 runs (111 atoms): 269 to 355 s each on one H100.", "bands that could complete a lower chain, in r²SCAN at the searches' cutoff, in our DFT code, 3 runs (111 atoms): 40 to 70 s each on one H100.", "single points in r²SCAN, with the search for lower states, in our DFT code, 6 runs (110 to 111 atoms): 187 to 1,322 s each on 8 vCPUs (AMD EPYC 9755).", "single points in r²SCAN, then r²SCAN+rVV10, then PBEsol, with the search for lower states, in our DFT code, 5 runs (111 atoms): 83 to 761 s each on 8 vCPUs (AMD EPYC 9755).", "single points in HSE06, then DD-PBE0, with the search for lower states, in our DFT code, 5 runs (111 atoms): 14 to 35 s each on one H100.", "relaxations of the film with the guest taken out, in r²SCAN at the searches' cutoff, in our DFT code, 2 runs (110 atoms): 461 to 505 s each on 4 vCPUs (AMD EPYC 9755)."]}